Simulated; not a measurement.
{"formula": "Cu2HgSiSe2S2", "space_group": "C2", "property": "electronic permittivity and Born charges", "method": {"name": "HSE06 perturbation theory, with the ions held, on the structure from r²SCAN", "program": "dft", "known_error": "In our tests of HSE06 on 19 crystals without moments, the electronic permittivity was typically 2% from the measured one, and at worst 35% too low."}, "notes": ["The indices and the reflectance, at normal incidence, hold well below the gap and above the vibrations, and the polarisability is by Clausius and Mossotti's relation. A single permittivity is a mean over directions, and the single index and the reflectance follow from the mean electronic permittivity. The principal indices are listed lowest first, and the birefringence is their spread.", "Tensors have x along a and y in the plane of a and b, and a Born tensor is that of the atom at its site's listed position, with a row for each direction of the field.", "The structure's stability wasn't tested in HSE06.", "The values leave out spin–orbit coupling.", "The remaining notes are on the crystal's structure and ground state.", "r²SCAN puts Cu's and Ag's filled d levels too high, so such a compound's gap is typically 0.6 to 1.1 eV too narrow, and can close."], "caution": "Some of these results are doubtful; see the notes after them.", "values": {"electronic_permittivity": 7.62, "refractive_index": 2.76, "principal_refractive_indices": [2.688, 2.794, 2.8], "birefringence": 0.113, "reflectance_below_the_gap": 0.219, "electronic_polarisability_Å3_per_formula_unit": 27.3, "electronic_permittivity_tensor": [[7.3, 0, -0.2], [0, 7.84, 0], [-0.2, 0, 7.73]], "born_charges_e": [{"site": "Cu", "mean": 0.88, "tensor": [[0.85, 0.18, 0.03], [0.05, 0.86, 0.12], [0, -0.01, 0.93]]}, {"site": "Hg", "mean": 2.75, "tensor": [[2.35, 0, -0.4], [0, 3.09, 0], [-0.49, 0, 2.8]]}, {"site": "Si", "mean": 2.83, "tensor": [[2.64, 0, -0.24], [0, 2.97, 0], [-0.15, 0, 2.9]]}, {"site": "Se", "mean": -1.69, "tensor": [[-1.42, -0.35, 0.15], [-0.16, -1.76, 0.7], [-0.02, 0.68, -1.9]]}, {"site": "S", "mean": -1.98, "tensor": [[-1.92, -0.52, 0.15], [-0.73, -2.13, 0.75], [0.34, 0.74, -1.88]]}]}, "structure": {"cell": {"a": 11.9, "b": 5.605, "c": 5.613, "beta": 117.3}, "sites": [["Cu", "4c", 0.2502, 0, 0.2799], ["Hg", "2a", 0, 0.506, 0], ["Si", "2b", 0, 0.0208, 0.5], ["Se", "4c", 0.1362, 0.79, 0.8533], ["S", "4c", 0.1277, 0.2273, 0.4072]], "relaxed_in": "r²SCAN", "starting_structure": "a calculated one from the Open Quantum Materials Database"}, "ground_state": {"method": "r²SCAN", "program": "dft", "energy_above_hull_meV_per_atom": 21, "magnetic_order": "none"}, "notes_on_the_results": {"notes": ["The field's first k-mesh was too coarse, so HSE06's response is from a finer one.", "Where the gap without exact exchange is narrow or closed, as it is here, HSE06's electronic permittivity can be far off."]}, "run_times": {"this_property": ["HSE06 single point (8 atoms, 48 k-points): 24 s on 16 vCPUs (AMD EPYC).", "HSE06 DFPT permittivity and Born charges with their ground state (8 atoms, 48 k-points): 14 min on 16 vCPUs (AMD EPYC).", "HSE06 DFPT permittivity and Born charges with their ground state (8 atoms, 6×6×6 k-mesh, 6×6×6 k-mesh for the field's response in a reduced basis, 10×10×10 k-mesh for the sum of the electric susceptibility, 3×3×3 k-mesh for the exact exchange in that response): 29 min on 32 vCPUs (AMD EPYC).", "Together these used 19 vCPU-hours."]}}